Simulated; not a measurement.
{"formula": "NaAgCdS2", "space_group": "P3m1", "property": "refractive index and optical absorption", "method": {"name": "r²SCAN by independent particles, moved to HSE06's gap, without excitons, local fields, phonons or spin–orbit coupling", "program": "dft", "known_error": "In our tests on 54 crystals with direct gaps over 1.2 eV, it missed the refractive index measured below the gap by 3% on average, while Abbe numbers were about a quarter too high, and absorption near the edge was often only half the measured."}, "notes": ["The onsets share the error of HSE06's gap. In our tests on 80 compounds of Cu or Ag, HSE06 missed the measured gap by 0.35 eV on average, and was usually too narrow.", "The remaining notes are on the crystal's structure and ground state.", "r²SCAN puts Cu's and Ag's filled d levels too high, so such a compound's gap is typically 0.6 to 1.1 eV too narrow, and can close."], "caution": "Some of these results are doubtful; see the notes after them.", "structure": {"cell": {"a": 4.231, "c": 7.03}, "sites": [["Na", "1a", 0, 0, 0], ["Ag", "1b", "1/3", "2/3", 0.3067], ["Cd", "1c", "2/3", "1/3", 0.6017], ["S", "1b", "1/3", "2/3", 0.7413], ["S", "1c", "2/3", "1/3", 0.2335]], "relaxed_in": "r²SCAN", "starting_structure": "a calculated one, made by putting other elements into a structure from the Materials Project or the Crystallography Open Database and relaxing it with the learned potential PET-OMat"}, "values": {"refractive_index_at_long_wavelengths": 2.39, "electronic_permittivity": 5.72, "refractive_index_at_589_nm": 2.47, "refractive_index_at_589_nm_by_polarisation": {"across c": 2.46, "along c": 2.49}, "birefringence_at_long_wavelengths": 0.129, "birefringence_at_589_nm": 0.031, "abbe_number": null, "onset_of_direct_absorption_at_1_per_μm_eV": 0.96, "onset_above_band_gap_eV": 0.02, "onset_of_direct_absorption_at_10_per_μm_eV": 2.9, "direct_absorption_at_589_nm_per_μm": 1.5, "efficiency_of_an_ideal_solar_cell_0.5_μm_thick_by_direct_absorption_percent": 25.6}, "ground_state": {"method": "r²SCAN", "program": "dft", "energy_above_hull_meV_per_atom": 26, "magnetic_order": "none"}, "notes_on_the_results": {"notes": ["Every transition is moved up by 0.59 eV, which makes the least direct gap 0.94 eV, as in HSE06. That is also its band gap.", "The transition across r²SCAN's least direct gap, at Γ, is weak: its Kane energy 2|p|²/m is 0.95 eV, as a mean over polarisations (1.4 across c and 0.00 along c). That is summed over the 2 transitions within about 0.03 eV of the lowest. The first transition at that point whose mean Kane energy is 1 eV or more lies 1.25 eV higher.", "Some polarisation reaches 1 per μm at 0.95 eV, and at 2.17 eV all of them do, a spread of 1.22 eV. By axis, it is first reached at 0.95 eV across c and 2.17 eV along c. In between, the strongest absorption falls back to 1.8 per μm, at 2.17 eV.", "Up to 8 eV, the mean ε₂, smoothed by 0.1 eV, has peaks of 0.76 at 1.1 eV, 4.3 at 4.4 eV, 6.0 at 5.5 eV and 8.3 at 7.5 eV.", "Light of 589 nm lies above the direct gap, so the index there is the real part of a complex one, which we haven't tested and which can change fast with the wavelength. The mean index rises by 0.1862 from 656 to 486 nm, for an Abbe number of 7.9, which doesn't count, since the crystal absorbs at or near those wavelengths.", "Sunlight (AM1.5G) offers 51.5 mA/cm² above the band gap of 0.94 eV, of which a film 500 nm thick on a mirror, with no reflection at its front, absorbs 43.0. With only the radiative loss of a perfect absorber with that gap, a film's efficiency would be 25.6%. That is as uncertain as the absorption near the edge.", "The shift exceeds the gap that it corrects, so the strength of the absorption near the edge is uncertain.", "Spin–orbit coupling, which is left out, narrows the band gap by 0.06 eV, and may move the onsets by as much."]}, "run_times": {"this_property": ["HSE06 single point, 2 runs (5 atoms, 196 k-points): 10 s each on 16 vCPUs (AMD EPYC).", "r²SCAN single point with independent-particle optics (5 atoms, 375 k-points, 52 bands, k·p interpolation between the k-points): 32 s on 4 vCPUs (Intel Xeon).", "r²SCAN single point with independent-particle optics (5 atoms, 375 k-points, 1 k-point for the optics, 7 empty bands): 16 s on 4 vCPUs (Intel Xeon).", "Together these used 8.5 vCPU-minutes."]}}